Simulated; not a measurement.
{"formula": "AgAu7Zn2", "space_group": "I4/mmm", "property": "orbital make-up of the electronic states", "method": {"name": "r²SCAN, with Löwdin's projections of the states", "program": "our DFT code", "known_error": "In our tests on 61 crystals, our DFT code and VASP agreed within 0.05 eV on a centre and 1 point on a share nine times in ten, but another choice of orbitals often changes a share by 10 to 60% of itself, and typically moves a centre by 0.1 eV, or by 0.3 for an early metal's d and 0.7 for a metal's p."}, "notes": ["Our DFT code projects the states on free atoms' orbitals, made orthogonal by Löwdin's method, and our own script averages over energy, so counts and shares are approximate.", "A shell's centre is the mean energy of the middle 80% of its filled states, over all its element's atoms, and its marks are the means around their 10% and 90% points. Its count includes its share of the bonds, so a formally empty shell has one too.", "In our tests against measurement (in arXiv:1505.05245 and arXiv:2007.11150), r²SCAN put the d states of Zn and Cd 1.6 to 3.2 eV too high.", "Energies are from the Fermi level, and states are counted down to −12 eV, or −17 for Zn 3d. A shell may have gaps between its marks, so its centre is a mean and needn't be a level. Weight in a distant band can pull a mark far out, and the centre too.", "Densities of states are of both spins, and are converged to about 5%, except beside narrow peaks and in dips. Those at the Fermi level are averaged over about 0.1 eV, so beside a steep edge they take in its tail.", "These states are calculated without spin–orbit coupling, which would split Au 5d."], "caution": "Some of these results are doubtful; see the notes after them.", "structure": {"cell": {"a": 3.962, "c": 23.056}, "sites": [["Ag", "2a", 0, 0, 0], ["Au", "2b", 0, 0, 0.5], ["Au", "4d", 0, 0.5, 0.25], ["Au", "8g", 0, 0.5, 0.0964], ["Zn", "4e", 0, 0, 0.3274]], "relaxed_in": "r²SCAN", "starting_structure": "a calculated one from the Alexandria database"}, "values": {"filled_shells": {"Ag 4d": {"electrons_per_atom": 9.9, "centre_eV": -4.56, "lower_mark_eV": -6.3, "upper_mark_eV": -2.9}, "Au 5d": {"electrons_per_atom": 9.8, "centre_eV": -4.53, "lower_mark_eV": -6.5, "upper_mark_eV": -2.8}, "Zn 3d": {"electrons_per_atom": 10.0, "centre_eV": -7.61, "lower_mark_eV": -7.9, "upper_mark_eV": -6.4}}, "states_at_the_fermi_level_per_eV_per_atom": 0.26, "mean_states_per_eV_per_atom_in_ranges_from_the_fermi_level": {"−1.5 to 0 eV": 0.25, "−0.3 to 0 eV": 0.26, "0 to 0.3 eV": 0.26, "0 to 1.5 eV": 0.28}, "shares_at_the_fermi_level_percent": {"Au 5d": 17, "Ag 4d": 2, "the rest": 81}, "states_at_the_fermi_level_per_eV_per_atom_of_its_element": {"Ag 4d": 0.041, "Au 5d": 0.063, "Zn 3d": 0.006}}, "ground_state": {"method": "r²SCAN", "program": "our DFT code", "energy_above_hull_meV_per_atom": 41, "magnetic_order": "none"}, "notes_on_the_results": {"notes": ["Within 1.5 eV of the Fermi level the density of states, per eV and atom and averaged over about 0.1 eV, is highest (0.34) at +0.85 eV. Within 1.5 eV of the Fermi level it is lowest (0.23) at −1.10 eV.", "The rest of the states lies in shells that aren't named, such as most elements' outer s, or in no orbital, as between the atoms. At the Fermi level it is so large that the named shells are a poor description. Most metals' empty p shells aren't projected on, so their neighbours' counts and shares take in part of that weight."]}, "run_times": {"this_property": ["Our DFT code, r²SCAN single point with density of states (10 atoms, 9×9×9 k-mesh, 17×17×17 k-mesh for the density of states): 49 s on 16 vCPUs (Intel Xeon)."]}}